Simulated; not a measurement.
{"formula": "AgScSe2", "space_group": "P-3m1", "property": "point defect", "of": {"defect": "N on Se's site"}, "method": {"name": "HSE06 supercell at one k-point, with the atoms held where r²SCAN left them after a search in PBEsol, and corrected for its size", "program": "VASP 6.6.1, with our DFT code for the band gap and the permittivities, and pydefect 0.10.1 for the correction"}, "notes": ["Charges from +1 to −1 were calculated, in a supercell of 48 atoms whose images lie 10.2 Å apart. There, at one mean-value k-point, away from Γ, VASP relaxed ten defect structures with PBEsol, and then, with r²SCAN, the best at each charge that the defect held. A relaxation stops, often at its first step in the second functional, once it is predicted to gain under 4 meV more in the first or 8 meV in the second, and that gain is counted. One that runs out of steps may have up to 50 meV left. The size correction (after Kumagai and Oba) uses a static permittivity of 16 to 27 by axis.", "Only the nearest neighbours are listed, so longer bonds may be left out.", "A shallow level's depth isn't the hybrid's own, since the model takes its mass and permittivity from the study in r²SCAN.", "The remaining notes are on the crystal's structure and ground state.", "r²SCAN puts Cu's and Ag's filled d levels too high, so such a compound's gap is typically 0.6 to 1.1 eV too narrow, and can close."], "caution": "Some of these results are doubtful; see the notes after them.", "structure": {"cell": {"a": 3.896, "c": 6.627}, "sites": [["Ag", "1a", 0, 0, 0], ["Sc", "1b", 0, 0, 0.5], ["Se", "2d", "1/3", "2/3", 0.2683]], "relaxed_in": "r²SCAN", "starting_structure": "a calculated one from the Materials Project"}, "values": {"host_band_gap_eV": 1.52, "stable_charges": [0, -1], "transition_levels": [{"charges": "0/-1", "above_valence_band_eV": 0.01, "below_conduction_band_eV": 1.51, "kind": "shallow acceptor"}]}, "ground_state": {"method": "r²SCAN", "program": "our DFT code", "energy_above_hull_meV_per_atom": 0, "magnetic_order": "none"}, "notes_on_the_results": {"notes": ["VASP then ran HSE06 on two of the defect's structures and on the perfect cell, with the atoms held. Those are the states that were stable in r²SCAN or might become so, and the hybrid hasn't tested any other charge. The valence-band top is the perfect cell's highest level, moved by r²SCAN's step from its k-point to the true top, and the gap of 1.5 eV is HSE06's by our DFT code.", "As the Fermi level rises through the gap, the defect's charge goes from 0 to −1. (0/−1) is shallow: no deeper state of its hole was found, and a hydrogen-like model with a calculated band mass of 0.41 free-electron masses binds it by roughly 0.011 eV. No positive state was found to be stable in the gap.", "Counting from the valence-band top, the study from r²SCAN's energies, in the same gap, has (0/−1) shallow, about 0.011 eV from the valence-band top by a hydrogen-like model.", "At a charge of −1, it has 3 Sc at 2.07 Å and 1 Ag at 2.17 Å, where Se had 3 Sc at 2.72 Å and 3 Ag at 2.87 Å (of which 2 Ag are now 3.51 to 3.80 Å away), and lies 0.8 Å off the site, and one Ag atom has moved 1.8 Å towards the defect's site.", "In HSE06 some of the charge is in a band at a charge of 0, so that state is left out.", "These further numbers aren't settled. A state at a charge of 0 isn't counted, since some of the charge is in a band. If it is counted, then by HSE06's own states, at 0 and −1, (0/−1) lies 0.19 eV inside the valence band. The energy of so spread a hole depends on the cell. At its one k-point, the perfect crystal's highest filled level lies 0.39 eV below the valence-band top, and the hole gains up to 0.13 eV by exchange with itself."], "on_the_method": {"known_error": "Only two deep acceptors' levels were checked, which were 0.06 and 0.13 eV deeper than measured."}}, "run_times": {"this_property": ["Our DFT code, r²SCAN single point (4 atoms, 144 k-points): 5 s on 4 vCPUs (AMD EPYC).", "Our DFT code, HSE06 single point with band energies (4 atoms, 196 k-points, bands at 3 k-points): 34 s on 16 vCPUs (AMD EPYC).", "Our DFT code, r²SCAN single point with band energies (4 atoms, 243 k-points, bands at 4 k-points): 5 s on 4 vCPUs (AMD EPYC).", "Our DFT code, r²SCAN DFPT Γ-point phonons, permittivity and Born charges with their ground state (4 atoms, 196 k-points, 405-point k-mesh for the density and further k-points of its own for the field's response): 72 s on 4 vCPUs (AMD EPYC).", "pydefect, finite-size charge corrections, 9 runs: 2 to 3 s each on 4 vCPUs (AMD EPYC), summing to 22 s.", "Its runs, timed or not, include those on the perfect crystal, and the semilocal search for the defect's structures."]}}